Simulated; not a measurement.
{"formula": "PbSnTe2", "space_group": "R3m", "property": "thermal expansion", "method": {"name": "the quasi-harmonic approximation to first order (Grüneisen's relation), by finite displacements in r²SCAN+rVV10", "program": "The DFT code for the forces and stresses, with our own scripts for the phonons and their sums", "known_error": "In our test of r²SCAN+rVV10 on four simple layered crystals, none of them a halide, a metal or a magnet, the mean coefficient was up to 15% from the measured one, and an axis's up to a third."}, "notes": ["The modes and the stiffness are kept as at 0 K, so above 300 K a real crystal's coefficient usually rises further than these do.", "The full quasi-harmonic approximation, which lets the crystal soften as it swells, tends to overshoot in insulators. Here the full approximation takes each frequency as a straight line in the strain. In our test on seven cubic crystals, a fifth to a third of its rise over the first-order value came from that simplification.", "The listed modes are at the volume of 0 K, and their Grüneisen parameters are for pressure from all sides. A single mode's is less sure than a group's, above all at a low frequency.", "Left out are defects, melting and other changes of phase, and any anharmonicity beyond the modes' shift with strain.", "A mean coefficient is over the directions, and at one temperature unless a range is named. The bulk moduli are Reuss's bound. Those at 0 and 300 K are the static lattice's at those temperatures' volumes, so they have only the softening that comes from swelling. The modes are grouped by frequency, and their Grüneisen parameters are weighted by heat capacity. Those, the thermal pressures and any compliances are at the volume of 0 K with zero-point motion, and the mean coefficient is the thermal pressure over three times the modulus there.", "Wavevectors q are in the reciprocal axes of the conventional cell.", "The vibrations are calculated without spin–orbit coupling, which can shift them with such heavy atoms.", "The remaining notes are on the crystal's structure and ground state.", "Without spin–orbit coupling, the gap in r²SCAN+rVV10 of a compound of Pb, Bi or Po can be far wider than the real one, as it is in PbTe and Bi₂Te₃.", "With spin–orbit coupling a gap in r²SCAN+rVV10 is usually too narrow, so it needn't be nearer the real one than the gap without."], "caution": "Some of these results are doubtful; see the notes after them.", "structure": {"cell": {"a": 4.42, "c": 24.235}, "sites": [["Pb", "3a", 0, 0, 0], ["Sn", "3a", 0, 0, 0.172], ["Te", "3a", 0, 0, 0.5937], ["Te", "3a", 0, 0, 0.7713]], "relaxed_in": "r²SCAN+rVV10", "starting_structure": "a calculated one from the Alexandria database"}, "values": {"mean_linear_expansion_at_300_K_1e-6_per_K": 11.7, "expansion_by_axis_at_300_K_1e-6_per_K": {"a": 16.7, "b": 16.7, "c": 1.6}, "thermal_pressure_by_axis_at_300_K_MPa_per_K": {"a": 1.3, "b": 1.3, "c": 0.65}, "compliances_at_0_K_per_TPa": {"S11 + S12": 15.9, "S13": -7.25, "S33": 32.4}, "mean_linear_expansion_by_temperature_1e-6_per_K": {"100 K": 11.0, "200 K": 11.6, "300 K": 11.7, "400 K": 11.7, "500 K": 11.7, "700 K": 11.7, "1000 K": 11.7, "1300 K": null}, "mean_linear_expansion_from_300_to_1000_K_1e-6_per_K": 11.7, "fully_quasi_harmonic_expansion_at_300_K_1e-6_per_K": 12.5, "mean_gruneisen_parameter_at_300_K": 0.83, "mean_frequency_by_third_of_the_modes_cm-1": {"lowest": 41, "middle": 78, "highest": 112}, "gruneisen_parameter_by_third_of_the_modes": {"lowest": 1.2, "middle": 1.1, "highest": 0.1}, "part_of_mean_expansion_by_third_of_the_modes_1e-6_per_K": {"lowest": 5.9, "middle": 5.2, "highest": 0.5}, "thermal_pressure_at_300_K_MPa_per_K": 0.99, "zero_point_swelling_percent_of_volume": 0.14, "volume_at_300_K_Å3_per_atom": 34.53, "density_at_300_K_g_per_cm3": 6.99, "static_bulk_modulus_GPa": 28, "bulk_modulus_at_0_K_GPa": 28, "bulk_modulus_at_300_K_GPa": 27, "heat_capacity_at_constant_pressure_at_300_K_J_per_K_mol_atoms": 24.8, "specific_heat_at_300_K_J_per_g_K": 0.171, "calculated_wavevectors": [{"at": "Γ", "modes_as_cm-1_and_gruneisen_parameter": [[46, 3.9], [46, 3.9], [71, 0.7], [91, 0.1], [91, 0.1], [104, 0.0], [105, -0.1], [105, -0.1], [138, 0.0]]}, {"at": "q = (0, 0, 3/5)", "modes_as_cm-1_and_gruneisen_parameter": [[12, 5.4], [12, 5.4], [23, 3.2], [45, 3.8], [45, 3.8], [78, 3.3], [90, 0.0], [90, 0.0], [105, -0.1], [105, -0.1], [124, 0.1], [144, 0.3]]}, {"at": "q = (0, 0, 6/5)", "modes_as_cm-1_and_gruneisen_parameter": [[20, 5.8], [20, 5.8], [41, 3.4], [41, 3.4], [45, 3.1], [66, 3.2], [87, -0.3], [87, -0.3], [106, 0.0], [106, 0.0], [125, 0.1], [145, 0.3]]}, {"at": "q = (1/5, 0, 1/5)", "modes_as_cm-1_and_gruneisen_parameter": [[25, 0.5], [25, 3.0], [41, 1.5], [47, 3.4], [52, 2.1], [68, 2.3], [89, 0.1], [99, 0.4], [103, 0.0], [103, -0.4], [125, 0.1], [133, 0.2]]}, {"at": "q = (0, 1/5, 2/5)", "modes_as_cm-1_and_gruneisen_parameter": [[21, -0.2], [23, 2.1], [40, 1.5], [49, 3.4], [53, 2.1], [69, 2.3], [90, 0.2], [97, 0.0], [103, 0.0], [103, 0.0], [125, 0.2], [130, 0.0]]}, {"at": "q = (0, 1/5, 1)", "modes_as_cm-1_and_gruneisen_parameter": [[24, 1.5], [28, 1.2], [37, 1.3], [47, 3.1], [57, 2.7], [67, 2.2], [90, 0.1], [95, -0.1], [101, 0.0], [103, 0.1], [123, 0.0], [130, 0.0]]}, {"at": "q = (1/5, 0, 7/5)", "modes_as_cm-1_and_gruneisen_parameter": [[29, 2.9], [32, 1.1], [36, 1.1], [43, 2.6], [59, 3.1], [65, 2.7], [89, -0.1], [96, -0.1], [100, 0.0], [103, 0.1], [122, -0.1], [132, 0.1]]}, {"at": "q = (1/5, 0, 4/5)", "modes_as_cm-1_and_gruneisen_parameter": [[29, 1.4], [30, 2.1], [42, 1.8], [43, 3.0], [55, 2.2], [66, 2.9], [89, 0.0], [97, 0.0], [101, -0.1], [103, 0.1], [124, 0.0], [134, 0.2]]}, {"at": "q = (2/5, 0, 2/5)", "modes_as_cm-1_and_gruneisen_parameter": [[38, 1.1], [42, 1.3], [48, 0.0], [48, 1.8], [57, 1.7], [72, 1.8], [87, 0.2], [94, 0.6], [101, 0.2], [104, 0.0], [114, 0.1], [129, 0.1]]}, {"at": "q = (0, 2/5, 1/5)", "modes_as_cm-1_and_gruneisen_parameter": [[35, -0.2], [38, 1.0], [49, 0.2], [53, 2.4], [60, 1.7], [70, 1.6], [85, 0.4], [95, 0.6], [102, 0.2], [107, 0.2], [115, 0.1], [128, 0.1]]}, {"at": "q = (0, 2/5, 4/5)", "modes_as_cm-1_and_gruneisen_parameter": [[33, -0.6], [35, 0.7], [49, 0.5], [55, 2.6], [61, 1.9], [69, 1.3], [84, 0.4], [98, 0.6], [104, 0.2], [109, 0.4], [112, 0.1], [126, 0.0]]}, {"at": "q = (0, 2/5, 7/5)", "modes_as_cm-1_and_gruneisen_parameter": [[34, 0.1], [37, 0.6], [48, 0.6], [53, 2.3], [60, 2.0], [71, 1.5], [85, 0.3], [101, 0.2], [103, 0.3], [105, 0.1], [111, 0.4], [127, 0.0]]}, {"at": "q = (2/5, 0, 1)", "modes_as_cm-1_and_gruneisen_parameter": [[37, 1.3], [42, 0.9], [47, 0.4], [49, 1.7], [58, 1.9], [72, 1.7], [88, 0.2], [95, 0.2], [101, 0.3], [105, 0.1], [113, 0.2], [128, 0.1]]}, {"at": "q = (1/5, 1/5, 3/5)", "modes_as_cm-1_and_gruneisen_parameter": [[34, 1.0], [41, 0.8], [45, 0.2], [53, 2.0], [61, 2.0], [66, 1.7], [93, 0.4], [96, 0.4], [99, 0.4], [105, 0.0], [118, 0.0], [123, 0.1]]}, {"at": "q = (1/5, 1/5, 0)", "modes_as_cm-1_and_gruneisen_parameter": [[32, 0.9], [43, 1.3], [45, 0.1], [53, 1.8], [60, 1.9], [65, 1.8], [92, 0.2], [95, 0.5], [99, 0.4], [105, 0.0], [118, 0.0], [124, 0.1]]}, {"at": "q = (1/5, 1/5, 6/5)", "modes_as_cm-1_and_gruneisen_parameter": [[37, 0.9], [39, 0.1], [45, 0.8], [53, 1.6], [61, 2.5], [66, 1.6], [92, 0.7], [97, 0.4], [101, 0.2], [105, 0.2], [117, -0.1], [121, 0.0]]}, {"at": "q = (2/5, 1/5, 1/5)", "modes_as_cm-1_and_gruneisen_parameter": [[41, 0.1], [44, 0.0], [51, 0.3], [56, 1.2], [61, 1.5], [70, 1.9], [92, 0.6], [96, 0.6], [99, 0.4], [108, 0.1], [112, 0.2], [119, 0.0]]}, {"at": "q = (1/5, 2/5, 2/5)", "modes_as_cm-1_and_gruneisen_parameter": [[39, 0.4], [45, 0.6], [49, -0.1], [57, 1.2], [63, 1.8], [69, 1.6], [89, 0.8], [98, 0.4], [101, 0.3], [109, 0.2], [112, 0.3], [118, 0.0]]}, {"at": "q = (1/5, 2/5, 1)", "modes_as_cm-1_and_gruneisen_parameter": [[39, 0.6], [45, 1.1], [48, -0.4], [58, 1.1], [63, 1.9], [69, 1.4], [85, 0.6], [99, 0.5], [105, 0.1], [108, 0.4], [112, 0.3], [117, 0.0]]}]}, "ground_state": {"method": "r²SCAN+rVV10", "program": "dft", "energy_above_hull_meV_per_atom": 58, "magnetic_order": "none"}, "notes_on_the_results": {"notes": ["The phonons are frozen waves at the 19 distinct wavevectors of a superlattice 22.1 Å across, in supercells of up to 20 atoms, with the crystal pulled and pushed by up to 0.8%. The modes that bend and part the layers lie in a small part of the zone, so our own scripts interpolate the force constants to a dense mesh, leaving out the long-range field of any polar mode. A superlattice 8.8 Å across was passed over, since it differs too much from the next.", "As a check, a set that samples the zone more coarsely (the 8 distinct wavevectors of a superlattice 17.7 Å across, in supercells of up to 16 atoms) gives a mean coefficient of 11.8 × 10⁻⁶/K and a mean Grüneisen parameter of 0.84, both at 300 K. Along an axis the two sets' coefficients differ by up to 0.3 × 10⁻⁶/K.", "By 1300 K its length along an axis has changed by over 1.7%, beyond which this first-order theory isn't trusted. At face value, and if the crystal stays solid, its mean coefficient is 11.7 × 10⁻⁶/K at 1300 K, which isn't counted as a result.", "In the coarser set of wavevectors, the Grüneisen parameters of the groups of modes differ by up to 0.02, and their mean frequencies by up to 1%.", "Modes with a negative Grüneisen parameter cancel 1% of what the rest adds to the mean coefficient. In the coarser set that share is 1%.", "In DFT the crystal has no imaginary mode at the wavevectors that were calculated for these numbers, at the volume that it has at rest. It is stable throughout the zone in the learned potentials PET-OMAD, PET-MAD and PET-OMat, on structures that the potentials relaxed and DFT didn't.", "A separate calculation of its harmonic spectrum, by frozen waves, found no imaginary mode at its own wavevectors.", "The remaining notes are on the crystal's structure and ground state.", "Another structure of this formula, one from the Materials Project in space group R-3m, lies 53 meV per atom below the crystal."]}, "run_times": {"this_property": ["The learned potential PET-OMAD, relaxation, and quasi-harmonic phonons in supercells (4-atom unit cell): 45 s on 4 vCPUs (AMD EPYC).", "The learned potential PET-MAD, relaxation, and quasi-harmonic phonons in supercells (4-atom unit cell): 61 s on 4 vCPUs (AMD EPYC).", "The learned potential PET-OMat, relaxation, and quasi-harmonic phonons in supercells (4-atom unit cell): 51 s on 4 vCPUs (AMD EPYC).", "r²SCAN+rVV10 single point (4 atoms, 400 k-points): 14 s on 4 vCPUs (AMD EPYC).", "r²SCAN+rVV10 single point, 31 runs (4 atoms, 400 k-points): 13 to 49 s each on 4 vCPUs (Intel Xeon), summing to 16 min.", "r²SCAN+rVV10 single point, 868 runs: from 5 s (4 atoms, 400 k-points) to 2.9 min (20 atoms, 84 k-points) on 16 vCPUs, summing to 11 h.", "Together these used 182 vCPU-hours."]}}